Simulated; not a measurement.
{"formula": "K3Ni2O4", "space_group": "P2_1/m", "property": "orbital make-up of the electronic states", "method": {"name": "r²SCAN+U (U = 2.4 eV on Ni), with Löwdin's projections of the states", "program": "our DFT code", "known_error": "In our tests on eleven compounds of Cr to Ni, VASP's U, which acts on other orbitals than our DFT code's, gave the d states 1 to 9 points more of the valence edge, in one made the lowest empty state another band's, and moved the d states' centre up by up to 0.4 eV and the anion's p down by up to 0.6 in the five where those were compared, while another choice of orbitals often changes a share by 10 to 60% of itself."}, "notes": ["Our DFT code projects the states on free atoms' orbitals, made orthogonal by Löwdin's method, and our own script averages over energy, so counts and shares are approximate.", "A shell's centre is the mean energy of the middle 80% of its filled states, over all its element's atoms, and its marks are the means around their 10% and 90% points. Its count includes its share of the bonds, so a formally empty shell has one too.", "What a shell has below the lowest energy that is counted, as in the 2s bands of N, O and F, is left out, so its count can be short.", "Energies are from the valence-band top, and states are counted down to −12 eV, or −17 for K 3p. A shell may have gaps between its marks, so its centre is a mean and needn't be a level. Weight in a distant band can pull a mark far out, and the centre too.", "The U lowers the filled states of the shell that it acts on and raises the empty ones, so these figures depend on its size.", "The shares of the highest filled and the lowest empty state are means over any states that are degenerate with them. Those within 0.3 eV can differ, since a flatter band nearby can outweigh that state.", "The rest of the states lies in shells that aren't named, such as most elements' outer s, or in no orbital, as between the atoms. Most metals' empty p shells aren't projected on, so their neighbours' counts and shares take in part of that weight.", "The remaining notes are on the crystal's structure and ground state.", "In our tests on oxides, the gap in r²SCAN with a U missed measured ones by 0.5 eV on average, and was about as often too wide as too narrow.", "r²SCAN+U can choose the wrong magnetic order, or give one to a crystal that really has none.", "With a U, an order of the d orbitals can distort a crystal far more than it really does."], "caution": "The crystal's structure or ground state is in some doubt; see the notes after the results.", "values": {"filled_shells": {"K 3p": {"electrons_per_atom": 5.9, "centre_eV": -13.32, "lower_mark_eV": -13.6, "upper_mark_eV": -13.0}, "Ni 3d": {"electrons_per_atom": 8.3, "centre_eV": -2.66, "lower_mark_eV": -5.4, "upper_mark_eV": -0.5}, "O 2p": {"electrons_per_atom": 5.1, "centre_eV": -2.88, "lower_mark_eV": -5.2, "upper_mark_eV": -0.8}}, "shares_within_0.3_eV_of_the_valence_band_top_percent": {"Ni 3d": 52, "O 2p": 45, "the rest": 2}, "shares_within_0.3_eV_of_the_conduction_band_bottom_percent": {"Ni 3d": 71, "O 2p": 27, "the rest": 2}, "shares_of_the_highest_filled_state_percent": {"Ni 3d": 50, "O 2p": 49, "the rest": 2}, "shares_of_the_lowest_empty_state_percent": {"Ni 3d": 75, "O 2p": 21, "the rest": 4}, "other_spins_edge_below_the_valence_band_top_eV": 0.04, "other_spins_edge_above_the_conduction_band_bottom_eV": 0.6, "top_and_bottom_have_opposite_spins": false}, "structure": {"cell": {"a": 5.386, "b": 10.525, "c": 5.472, "beta": 112.19}, "sites": [["K", "2e", 0.2924, 0.25, 0.7078], ["K", "4f", 0.3472, 0.5719, 0.6472], ["Ni", "2a", 0, 0, 0], ["Ni", "2e", 0.9381, 0.25, 0.0745], ["O", "4f", 0.1378, 0.1159, 0.2772], ["O", "4f", 0.2602, 0.616, 0.1337]], "relaxed_in": "r²SCAN+U (U = 2.4 eV on Ni)", "starting_structure": "a measured one from the Crystallography Open Database"}, "ground_state": {"method": "r²SCAN+U", "program": "our DFT code", "energy_above_hull_meV_per_atom": 0, "magnetic_order": "ferromagnetic", "kind_of_order_is_decided_in_this_method": false}, "notes_on_the_results": {"notes": ["The highest energy at which K 3p holds most of the states is −12.90 eV, and the next band begins 6.70 eV above that.", "The remaining notes are on the crystal's structure and ground state.", "The crystal's structure is within 0.1 Å of space group Cmcm.", "The crystal's relaxation began in space group Cmcm with 18 atoms in the primitive cell, and didn't keep that symmetry.", "The magnetic order is undecided, since the lowest states are too close to rank with confidence.", "The gap depends on the order: in r²SCAN+U and on the same k-points, another state, with opposed spins and no net moment, has a gap that is 0.06 eV wider.", "The electrons with a U may settle in several states, and this is the lowest that a search found in this cell."]}, "run_times": {"this_property": ["Our DFT code, r²SCAN+U single point with density of states (18 atoms, 108 k-points, 726-point k-mesh for the density of states, spin-polarised): 1.9 min on 16 vCPUs (AMD EPYC)."]}}